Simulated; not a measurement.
{"formula": "C2H4Ba2F2O6S2", "space_group": "P2_1/c", "property": "effective masses", "method": {"name": "r²SCAN+rVV10 without spin–orbit coupling or phonons, as the bare bands' conductivity masses, averaged over each edge's carriers at 300 K", "program": "The DFT code and BoltzTraP2 26.3.1", "known_error": "We have no test on bands as narrow as its holes', whose masses depend strongly on the functional, and whose real carriers often hop as small polarons, while in our tests the electrons' masses of 12 semiconductors were 8% off HSE06's."}, "notes": ["A carrier's mass is the harmonic mean over directions.", "The distance to the next band is the least at one k-point, among the states within 0.1 eV of the edge.", "Values are capped at 50 mₑ. A heavier mass is only rough, and the interpolation's noise can make it far too light.", "Coordinates of k are in the reciprocal axes of the conventional cell.", "The remaining notes are on the crystal's structure and ground state.", "The gap in r²SCAN+rVV10 is typically 20 to 30% too narrow, by our tests."], "values": {"electron_mass_mₑ": 1.1, "electron_masses_by_direction_mₑ": {"along b": 0.8, "normal to the ab plane": 1.2, "along a": 1.4}, "electron_density_of_states_mass_mₑ": 1.0, "effective_density_of_conduction_states_at_300_K_per_cm3": 2.6e+19, "conduction_bottom_at": "Γ", "distance_to_the_next_conduction_band_eV": 0.46, "hole_mass_mₑ": 9.8, "hole_masses_by_direction_mₑ": {"along b": 6.3, "at 2° from c": 7.0, "at 2° from the normal to the bc plane": "over 50"}, "hole_density_of_states_mass_mₑ": 12, "effective_density_of_valence_states_at_300_K_per_cm3": 1.1e+21, "valence_top_at": "near k = (0.26, 0.46, 0.03)", "distance_to_the_next_valence_band_eV": 0.0}, "structure": {"cell": {"a": 10.692, "b": 6.62, "c": 6.8, "beta": 106.33}, "sites": [["Ba", "4e", 0.1156, 0.0289, 0.2841], ["H", "4e", 0.4334, 0.5462, 0.6692], ["H", "4e", 0.4404, 0.196, 0.0586], ["C", "4e", 0.441, 0.0337, 0.0326], ["O", "4e", 0.1853, 0.0408, 0.9124], ["O", "4e", 0.2987, 0.7414, 0.3039], ["O", "4e", 0.2991, 0.0958, 0.6576], ["S", "4e", 0.2956, 0.524, 0.3375], ["F", "4e", 0.0176, 0.7264, 0.0052]], "relaxed_in": "r²SCAN+rVV10", "starting_structure": "a measured one from the Crystallography Open Database"}, "ground_state": {"method": "r²SCAN+rVV10", "program": "dft", "energy_above_hull_meV_per_atom": 105, "magnetic_order": "none"}, "notes_on_the_results": {"notes": ["Holes, whose edge lies at a point near k = (0.26, 0.46, 0.03): 6.31 mₑ along b, 7.05 at 2° from c and 160 at 2° from the normal to the bc plane, with a harmonic mean of 9.78. Their density-of-states mass, with all bands and valleys, is 12.3 mₑ. At the edge's own wavevector, the next band lies 0.02 eV lower. Among the states within 0.1 eV of the edge, that vertical distance falls to zero."]}, "run_times": {"this_property": ["r²SCAN+rVV10 single point with band energies, 6 runs (36 atoms, 24 k-points): from 9 s (bands at 1 k-point) to 2.0 min (bands at 242 k-points) on 16 vCPUs (AMD EPYC), summing to 4.2 min.", "BoltzTraP2, band interpolation and Boltzmann transport (36 atoms, 7 bands, 429 irreducible k-points): 5 s on 4 vCPUs (AMD EPYC).", "Together these used 67 vCPU-minutes."]}}